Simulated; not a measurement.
{"formula": "Ca2AlCrO5", "space_group": "Ima2", "property": "band gap", "method": {"name": "HSE06, without phonons or spin–orbit coupling", "program": "dft", "known_error": "In our tests on 44 magnetic insulators of 3d metals, HSE06 missed the measured gap, mostly an edge of absorption, by 0.7 eV on average, and was usually too wide."}, "notes": ["Excitations within a partly filled d shell can absorb light far below this gap.", "Coordinates of k are in the reciprocal axes of the conventional cell.", "The remaining notes are on the crystal's structure and ground state.", "r²SCAN+U can choose the wrong magnetic order, or give one to a crystal that really has none."], "values": {"band_gap_eV": 4.02, "gap_type": "indirect", "valence_top_at": "zone-boundary point k = (0, 0.5, 0.5)", "conduction_bottom_at": "Γ", "least_direct_gap_eV": 4.51, "least_direct_gap_at": "zone-boundary point k = (0, 0.5, 0.5)", "sizes_of_the_largest_moments_within_atomic_spheres_μB": {"Cr": 2.38}}, "structure": {"cell": {"a": 14.132, "b": 5.616, "c": 5.336}, "sites": [["Ca", "8c", 0.1078, 0.031, 0], ["Al", "4b", 0.25, 0.578, 0.0391], ["Cr", "4a", 0, 0, 0.4906], ["O", "4b", 0.25, 0.6477, 0.3687], ["O", "8c", 0.0151, 0.7471, 0.243], ["O", "8c", 0.144, 0.0686, 0.474]], "relaxed_in": "r²SCAN+U (U = 1 eV on Cr)", "starting_structure": "a calculated one from the Materials Project"}, "ground_state": {"method": "r²SCAN+U", "program": "dft", "energy_above_hull_meV_per_atom": 2, "band_gap_eV": 2.62, "magnetic_order": "antiferromagnetic"}, "run_times": {"this_property": ["HSE06 single point with band energies (18 atoms, 32 k-points, bands at 2 k-points, spin-polarised): 60 s on 16 vCPUs (AMD EPYC)."]}}